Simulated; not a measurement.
{"formula": "FrCaAsO4", "space_group": "P2_1/m", "property": "spin–orbit splittings at the band edges", "method": {"name": "r²SCAN with spin–orbit coupling", "program": "dft", "known_error": "In our tests on 11 semiconductors with no atom heavier than tellurium, r²SCAN's split-off energies were typically 5% under the measured ones (in Carrier and Wei, arXiv:cond-mat/0403409), while its gaps are usually too narrow, and its spin splittings have had only one test against measurement (Sakano et al., arXiv:1205.3005)."}, "notes": ["The bands, and so the gap, were made self-consistent with spin–orbit coupling, with no atom moved.", "The crystal has an inversion, which with time reversal keeps every level twofold, so no band's spins are split.", "The remaining notes are on the crystal's structure and ground state.", "Nearly all the compounds of Fr from which the hull is built are copies of like elements' compounds, so a missing competing phase is likelier than usual.", "The gap in r²SCAN is typically 20 to 30% too narrow, by our tests."], "structure": {"cell": {"a": 5.821, "b": 5.979, "c": 8.103, "beta": 107.72}, "sites": [["Fr", "2e", 0.2076, 0.25, 0.4343], ["Ca", "2e", 0.2894, 0.25, 0.961], ["As", "2e", 0.746, 0.25, 0.8537], ["O", "2e", 0.9132, 0.25, 0.7157], ["O", "2e", 0.9429, 0.25, 0.0556], ["O", "4f", 0.4456, 0.5283, 0.1705]], "relaxed_in": "r²SCAN", "starting_structure": "a guess, made by putting other elements into another crystal's structure, with its cell estimated from like compounds, by learned potentials and a fit to DFT's volumes"}, "values": {"r²SCAN_gap_without_the_coupling_eV": 4.45, "r²SCAN_gap_with_the_coupling_eV": 4.46, "valence_top_at": "Γ", "conduction_bottom_at": "Γ", "valence_spin_splitting_meV": 0, "valence_spin_splitting_coefficient_α_eV_Å": 0, "conduction_spin_splitting_meV": 0, "conduction_spin_splitting_coefficient_α_eV_Å": 0}, "ground_state": {"method": "r²SCAN", "program": "dft", "energy_above_hull_meV_per_atom": 0, "magnetic_order": "none"}, "notes_on_the_results": {"notes": ["Without the coupling, neither edge is a threefold level that lies clear of the other bands, so no split-off energy is given."]}, "run_times": {"this_property": ["r²SCAN+SOC single point with band energies (14 atoms, 36 k-points, with a search for the band edges over many further k-points): 5.2 min on 16 vCPUs (Intel Xeon)."]}}